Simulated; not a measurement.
{"formula": "TbRh4B4", "space_group": "P4_2/nmc", "property": "orbital make-up of the electronic states", "method": {"name": "r²SCAN, with Löwdin's projections of the states", "program": "our DFT code", "known_error": "In our tests on 61 crystals, our DFT code and VASP agreed within 0.05 eV on a centre and 1 point on a share nine times in ten, but another choice of orbitals often changes a share by 10 to 60% of itself, and typically moves a centre by 0.1 eV, or by 0.3 for an early metal's d and 0.7 for a metal's p."}, "notes": ["Our DFT code projects the states on free atoms' orbitals, made orthogonal by Löwdin's method, and our own script averages over energy, so counts and shares are approximate.", "A shell's centre is the mean energy of the middle 80% of its filled states, over all its element's atoms, and its marks are the means around their 10% and 90% points. Its count includes its share of the bonds, so a formally empty shell has one too.", "Energies are from the Fermi level, and states are counted down to −12 eV, or −17 for Tb 5d and B 2p. A shell may have gaps between its marks, so its centre is a mean and needn't be a level. Weight in a distant band can pull a mark far out, and the centre too.", "Densities of states are of both spins, and are converged to about 5%, except beside narrow peaks and in dips. Those at the Fermi level are averaged over about 0.1 eV, so beside a steep edge they take in its tail.", "The rest of the states lies in shells that aren't named, such as most elements' outer s, or in no orbital, as between the atoms. Most metals' empty p shells aren't projected on, so their neighbours' counts and shares take in part of that weight.", "The d shell of Tb is wide enough to take in part of the neighbours' states, so its weight in the filled states and at the Fermi level can be too high.", "The remaining notes are on the crystal's structure and ground state.", "A real form can lie above another if it is made at high pressure or temperature. DFT can also misrank two forms, as r²SCAN puts rutile above anatase, and hcp Co above bcc.", "Tb is calculated as trivalent, with its 4f electrons held in the core, so their moment and levels are left out. Its PAW file is pslibrary's, regenerated with an added f projector that was set by agreement with VASP."], "caution": "The crystal's structure or ground state is in some doubt; see the notes after the results.", "structure": {"origin_choice": 2, "cell": {"a": 5.309, "c": 7.422}, "sites": [["Tb", "2a", 0.75, 0.25, 0.75], ["Rh", "8g", 0.25, 0.5016, 0.6049], ["B", "8g", 0.25, 0.0801, 0.9004]], "relaxed_in": "r²SCAN", "starting_structure": "a calculated one from the Materials Project"}, "values": {"filled_shells": {"Tb 5d": {"electrons_per_atom": 2.0, "centre_eV": -3.6, "lower_mark_eV": -8.6, "upper_mark_eV": -0.6}, "Rh 4d": {"electrons_per_atom": 8.1, "centre_eV": -3.57, "lower_mark_eV": -6.5, "upper_mark_eV": -1.3}, "B 2p": {"electrons_per_atom": 2.4, "centre_eV": -4.74, "lower_mark_eV": -8.0, "upper_mark_eV": -1.3}}, "states_at_the_fermi_level_per_eV_per_atom": 0.48, "mean_states_per_eV_per_atom_in_ranges_from_the_fermi_level": {"−1.5 to 0 eV": 0.42, "−0.3 to 0 eV": 0.46, "0 to 0.3 eV": 0.37, "0 to 1.5 eV": 0.4}, "shares_at_the_fermi_level_percent": {"Rh 4d": 52, "B 2p": 25, "Tb 5d": 13, "the rest": 9}, "states_at_the_fermi_level_per_eV_per_atom_of_its_element": {"Tb 5d": 0.58, "Rh 4d": 0.56, "B 2p": 0.27}}, "ground_state": {"method": "r²SCAN", "program": "our DFT code", "energy_above_hull_meV_per_atom": 17, "magnetic_order_without_4f_moments": "none"}, "notes_on_the_results": {"notes": ["Within 1.5 eV of the Fermi level the density of states, per eV and atom and averaged over about 0.1 eV, is highest (0.94) at the lower end of that range. Within 1.5 eV of the Fermi level it is lowest (0.17) at −0.85 eV.", "The remaining notes are on the crystal's structure and ground state.", "Another structure of this formula, one built by analogy with a form of TbIr₄B₄, in space group P4_2/n, lies 13 meV per atom below the crystal."]}, "run_times": {"this_property": ["Our DFT code, r²SCAN single point with density of states (18 atoms, 245 k-points, 1,521-point k-mesh for the density of states): 20 s on 16 vCPUs (AMD EPYC)."]}}